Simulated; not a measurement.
{"film": "amorphous In₂O₃", "guest": "Tl", "charge": "+3", "method": "Plane-wave PAW DFT in our DFT code, at Γ, in fixed periodic cells with one added atom of the guest. Many starts were proposed by a learned potential, and r²SCAN found every structure here, with a cutoff of 330 eV, coarse grids and a held total spin. Energies are single points at those structures, with a free spin and the program's search for lower electronic states, in r²SCAN, r²SCAN+rVV10 and PBEsol at 570 eV, and in HSE06 and DD-PBE0 at 510 eV. (The cutoffs are smooth, and the program's warnings quote their upper ends, 10% higher.) Another method may prefer another site, spin or path than r²SCAN's. DD-PBE0 is PBE0 with 1/ε∞ of exact exchange, here 0.23. A full shell with a wide gap was tested for a magnetic state only in r²SCAN. There is no spin–orbit coupling, and no thermal or zero-point term. A cell's highest filled and lowest empty Kohn–Sham levels are given where they lie at the guest, shifted for its images, which can put them outside the gap.", "cells": "The film is modelled by 6 periodic cells, with no surface, which were chosen from 8 for a low energy and a wide gap. First the learned potential PET-MAD-S 1.6 quenched them from the melt at a median rate of about 60 K/ps, with springs to keep hot anions from pairing. r²SCAN, in an earlier build of our DFT code, then aged each by keeping whichever of over 100 local disturbances lowered it, and r²SCAN+rVV10 relaxed it to zero stress. This record uses 2 of them.", "check_against_measurements": "This film and charge haven't been checked. In the method's main check, which it missed, singly charged ions' barriers in SiO₂ and As₂Se₃ were about a quarter too low. Six looser comparisons were from 56% too low to 31% too high, and four disputed or doubtful measurements were missed by factors of 2 to 9.", "known_errors": "Cells' barriers scatter by a median 21% of their mean. A missed chain leaves a barrier too high, and a missed site too low. Searched twice as hard from another seed, 11 barriers under 2.8 eV moved by a mean of 7% (37% at worst). Higher ones are usually too high: 11 moved by a mean of 12% (39% at worst), mostly downwards. The RPA, at r²SCAN's structures, differed from 113 full shells' barriers by a mean of 4%, and VASP's r²SCAN from 14 barriers by 1%. In cells four times as large, 9 barriers at charge +1 moved by a mean of 1.4%, and 3 other saddles weren't found again. Real films have rarer and deeper traps, and other defects, than a few small cells do.", "film_alone": {"atoms_in_a_cell": {"In": 42, "O": 63}, "density_g_per_cm3": 7.13, "r²SCAN_permittivity_at_Γ_as_a_median_of_three_cells": {"static": 15.25, "optical": 4.4}, "gap_at_Γ_eV": {"r²SCAN": 1.14, "r²SCAN+rVV10": 1.1, "PBEsol": 0.56, "HSE06": 2.1, "DD-PBE0": 2.64}}, "definitions": "A cell's barrier is the highest top on the lowest chain of hops found that takes the guest from its lowest site to a site at least 10 Å away, and counts from the lowest site. The search, in r²SCAN, pulled the guest from the low sites in many directions, ran elastic bands between some of them, converged the saddles that mattered, and relaxed to both sides of each. The other methods were run only at the first site and r²SCAN's one or two highest tops, so they can miss their own highest. It's that atom's own barrier, with no field and no other defect. The charge is the whole cell's, and the barrier has no correction for its images. The film's strain energy is that of its atoms as they stand, with the guest taken away, over the untouched film. Its lasting change compares the last site with the first, each emptied and relaxed. Two of the film's atoms count as bonded up to 0.33 Å over their covalent radii's sum, unless both are Si, Ge, B or P and they share two or more N, O or C neighbours. A bond is listed as broken or made only if their distance also changes by over 0.5 Å, and a metal's contacts with metals, Si or Ge aren't listed.", "this_charge's_mean_energy_over_the_stablest_at_mid-gap_eV": {"r²SCAN": 0.0, "HSE06": 0.0}, "mean_barrier_eV": {"r²SCAN": 2.64, "r²SCAN+rVV10": 2.63, "PBEsol": 2.44, "HSE06": 2.68, "DD-PBE0": 2.64}, "methods_spread_percent_of_r²SCAN's": 9, "methods_agree_on_the_cells'_order": true, "rates": {"about": "log₁₀ of the rate a second of such a move, from each method's mean barrier, with an assumed prefactor of 10¹³ a second, no field, and the film and the charge unchanged. An error of 0.2 eV is 1.5 powers of ten at 400 °C.", "100 °C": {"r²SCAN": -22.7, "r²SCAN+rVV10": -22.5, "PBEsol": -20.0, "HSE06": -23.2, "DD-PBE0": -22.7, "r²SCAN's_slowest_and_fastest_cells": [-30.2, -15.2]}, "400 °C": {"r²SCAN": -6.8, "r²SCAN+rVV10": -6.7, "PBEsol": -5.3, "HSE06": -7.1, "DD-PBE0": -6.8, "r²SCAN's_slowest_and_fastest_cells": [-10.9, -2.6]}}, "by_cell": {"cell 1": {"search": "8 paths that a learned potential proposed, 544 pulls and 38 bands met 165 sites and 35 converged saddles, in 16,890 force calls, of which the last 3,713 gained little or nothing. It had gone on from a lower site that was found after it first ended.", "barrier_eV": {"r²SCAN": 2.08, "r²SCAN+rVV10": 2.05, "PBEsol": 1.96, "HSE06": 2.29, "DD-PBE0": 2.25}, "r²SCAN": {"lowest_site": {"film's_bonds_changed": {"broken": {"In–O": 16}, "made": {"In–O": 14}}, "neighbours_Å": "O 2.22, O 2.30, O 2.31, O 2.31, O 2.33, O 2.56, O 2.67", "guest's_Bader_charge_e": 1.63, "cell's_moment_μB": 0, "film's_strain_energy_eV": 5.98, "atoms_within_3.6_Å_of_the_guest_xyz": "O -0.57 -1.01 1.89; O 1.92 -0.03 1.27; O -1.01 -1.55 -1.39; O 1.71 -0.73 -1.37; O -1.32 1.21 -1.49; O -1.39 1.69 1.32; O 1.41 2.21 -0.47; In -0.58 3.05 -0.06; In 1.30 -1.14 2.93; In 0.78 -2.19 -2.58; In -2.44 -0.18 2.51; In 3.24 -1.37 0.03; In 2.70 1.08 -2.02; In -2.50 -0.40 -2.48; In -2.05 -2.89 -0.22"}, "highest_top": {"distance_from_the_lowest_site_Å": 2.1, "film's_bonds_changed_since_then": {"broken": {"In–O": 10}, "made": {"In–O": 8}}, "neighbours_Å": "O 2.20, O 2.30, O 2.31, O 2.32, O 2.36, O 2.42, O 2.66", "guest's_Bader_charge_e": 1.51, "cell's_moment_μB": 0, "film's_strain_energy_eV": 5.88, "atoms_within_3.6_Å_of_the_guest_xyz": "O -1.15 -1.52 1.10; O -1.49 0.46 -1.69; O 0.59 -1.71 -1.44; O -0.99 1.62 1.33; O 1.26 1.18 -1.60; O 1.74 -0.77 1.50; O 1.67 1.80 1.04; In -2.80 -0.75 -0.59; In 0.36 -0.18 -2.95; In 2.91 0.60 -0.31; In 0.90 0.95 2.75; In 0.62 -2.61 1.60; In -0.72 3.09 -0.15; O -3.34 0.02 1.27"}, "hops": [{"top_eV": 0.88, "neighbours_at_the_top_Å": "O 2.07, O 2.17, O 2.24, O 2.30, O 2.57, In 3.10", "next_site_eV": 0.25, "neighbours_there_Å": "O 2.10, O 2.18, O 2.25, O 2.35, O 2.42", "guest_moves_Å": 0.5, "film's_largest_move_Å": 1.3, "lesser_sites_passed": 5}, {"top_eV": 2.08, "neighbours_at_the_top_Å": "O 2.20, O 2.30, O 2.31, O 2.32, O 2.36, O 2.42, O 2.66", "next_site_eV": 1.09, "neighbours_there_Å": "O 2.08, O 2.16, O 2.16, O 2.36, O 2.69, In 3.04", "guest_moves_Å": 2.4, "film's_largest_move_Å": 2.1}, {"top_eV": 1.73, "neighbours_at_the_top_Å": "O 2.06, O 2.08, O 2.28, O 2.33", "next_site_eV": 1.48, "neighbours_there_Å": "O 2.03, O 2.04, O 2.37, O 2.47, O 2.57, O 2.69", "guest_moves_Å": 0.8, "film's_largest_move_Å": 1.4}, {"top_eV": 1.84, "top_is": "the highest point of a pull or a band, as no saddle converged", "neighbours_at_the_top_Å": "O 2.05, O 2.16, O 2.16, O 2.20, O 2.50", "next_site_eV": 0.86, "neighbours_there_Å": "O 2.09, O 2.14, O 2.18, O 2.32, O 2.35", "guest_moves_Å": 3.4, "film's_largest_move_Å": 2.1, "lesser_sites_passed": 3}, {"top_eV": 1.63, "neighbours_at_the_top_Å": "O 2.04, O 2.08, O 2.26, O 2.42, O 2.62", "next_site_eV": 0.36, "neighbours_there_Å": "O 2.06, O 2.12, O 2.12, O 2.35, O 2.67, In 3.01", "guest_moves_Å": 3.6, "film's_largest_move_Å": 1.8, "lesser_sites_passed": 2}, {"top_eV": 1.37, "neighbours_at_the_top_Å": "O 2.05, O 2.07, O 2.20, O 2.28", "next_site_eV": 0.97, "neighbours_there_Å": "O 2.12, O 2.15, O 2.26, O 2.29, O 2.41", "guest_moves_Å": 2.6, "film's_largest_move_Å": 1.2}], "film's_bonds_changed_at_the_end": {"broken": {"In–O": 14}, "made": {"In–O": 16}}, "lasting_change_in_the_film_eV": -0.75}}, "cell 2": {"search": "8 paths that a learned potential proposed, 1482 pulls and 43 bands met 551 sites and 127 converged saddles, in 66,895 force calls, of which the last 5,779 gained little or nothing. It had gone on from a lower site that was found after it first ended.", "barrier_eV": {"r²SCAN": 3.2, "r²SCAN+rVV10": 3.21, "PBEsol": 2.92, "HSE06": 3.06, "DD-PBE0": 3.04}, "r²SCAN": {"lowest_site": {"film's_bonds_changed": {"broken": {"In–O": 33}, "made": {"In–O": 37}}, "neighbours_Å": "O 2.09, O 2.17, O 2.22, O 2.42, O 2.46", "guest's_Bader_charge_e": 1.57, "cell's_moment_μB": 0, "film's_strain_energy_eV": 3.87, "atoms_within_3.6_Å_of_the_guest_xyz": "O -1.82 0.95 0.38; O 1.76 0.49 -1.18; O 1.47 -1.56 0.57; O -0.33 -1.40 -1.94; O 1.09 0.84 2.05; O -1.62 -2.17 0.59; O 0.31 3.01 0.20; In 0.75 -2.98 -0.87; In 1.35 2.53 -1.62; In 1.36 -0.52 -3.02; In -3.10 -0.72 1.15; In -0.45 0.37 3.39; In 3.27 -1.10 -0.49; In 2.34 -0.91 2.50"}, "highest_top": {"distance_from_the_lowest_site_Å": 5.7, "film's_bonds_changed_since_then": {"broken": {"In–O": 16}, "made": {"In–O": 13}}, "neighbours_Å": "O 2.01, O 2.02, O 2.30, O 2.59, O 2.68", "guest's_Bader_charge_e": 1.54, "cell's_moment_μB": 0, "film's_strain_energy_eV": 5.59, "atoms_within_3.6_Å_of_the_guest_xyz": "O -0.26 -1.64 1.14; O -0.50 1.78 -0.80; O -0.21 -1.19 -1.95; O -0.40 1.27 2.22; O 2.16 0.22 1.56; In 0.57 -0.56 2.79; O 2.72 0.14 -1.26; In -1.43 0.68 -2.57; In 0.26 2.89 1.16; O -3.04 -0.65 0.67; In 1.57 -0.68 -2.94; In 0.68 -3.39 0.48"}, "hops": [{"top_eV": 2.91, "neighbours_at_the_top_Å": "O 2.04, O 2.11, O 2.20, O 2.65", "next_site_eV": 0.3, "neighbours_there_Å": "O 2.09, O 2.13, O 2.23, O 2.28, O 2.50", "guest_moves_Å": 4.5, "film's_largest_move_Å": 3.3, "lesser_sites_passed": 9}, {"top_eV": 1.72, "neighbours_at_the_top_Å": "O 2.05, O 2.06, O 2.34, O 2.39, O 2.69", "next_site_eV": 0.24, "neighbours_there_Å": "O 2.11, O 2.13, O 2.21, O 2.30, O 2.44, O 2.47", "guest_moves_Å": 0.3, "film's_largest_move_Å": 0.9, "lesser_sites_passed": 3}, {"top_eV": 1.95, "top_is": "the highest point of a pull or a band, as no saddle converged", "neighbours_at_the_top_Å": "O 2.09, O 2.15, O 2.17, O 2.44, In 2.83", "next_site_eV": 0.3, "neighbours_there_Å": "O 2.11, O 2.12, O 2.21, O 2.31, O 2.46, O 2.48", "guest_moves_Å": 0.0, "film's_largest_move_Å": 0.4}, {"top_eV": 3.2, "neighbours_at_the_top_Å": "O 2.01, O 2.02, O 2.30, O 2.59, O 2.68", "next_site_eV": 0.29, "neighbours_there_Å": "O 2.12, O 2.15, O 2.15, O 2.29, O 2.34", "guest_moves_Å": 3.4, "film's_largest_move_Å": 3.4, "lesser_sites_passed": 4}, {"top_eV": 2.7, "neighbours_at_the_top_Å": "O 1.98, O 2.02, O 2.27, O 2.69", "next_site_eV": 0.25, "neighbours_there_Å": "O 2.12, O 2.16, O 2.21, O 2.28, O 2.28", "guest_moves_Å": 0.1, "film's_largest_move_Å": 0.6, "lesser_sites_passed": 2}, {"top_eV": 3.0, "top_is": "the highest point of a pull or a band, as no saddle converged", "neighbours_at_the_top_Å": "O 2.15, O 2.17, O 2.27, O 2.36, O 2.48, O 2.63, O 2.67", "next_site_eV": 0.76, "neighbours_there_Å": "O 2.17, O 2.18, O 2.19, O 2.24, O 2.29", "guest_moves_Å": 3.3, "film's_largest_move_Å": 3.1, "lesser_sites_passed": 4}], "film's_bonds_changed_at_the_end": {"broken": {"In–O": 32}, "made": {"In–O": 29}}, "lasting_change_in_the_film_eV": 0.55}}}, "run_times": ["further relaxations at one charge, in r²SCAN at the searches' cutoff, in our DFT code, 2 runs (106 atoms): 69 to 75 s each on one H100.", "a stretch of the search for hops, in r²SCAN at the searches' cutoff, in our DFT code, 10 runs (106 atoms): 296 to 2,524 s each on one H100.", "searches for saddles and their ends with a learned potential, and not DFT, 8 runs (106 atoms): 402 to 644 s each on one shared H100.", "saddles from proposed paths, in r²SCAN at the searches' cutoff, in our DFT code, 4 runs (106 atoms): 57 to 125 s each on one H100.", "bands that could complete a lower chain, in r²SCAN at the searches' cutoff, in our DFT code, 2 runs (106 atoms): 36 to 43 s each on one H100.", "relaxations of the film with the guest taken out, in r²SCAN at the searches' cutoff, in our DFT code, 4 runs (105 atoms): 228 to 714 s each on 4 vCPUs (AMD EPYC 9755).", "single points in r²SCAN, with the search for lower states, in our DFT code, 9 runs (105 to 106 atoms): 61 to 1,056 s each on 8 vCPUs (AMD EPYC 9755).", "single points in r²SCAN, then r²SCAN+rVV10, then PBEsol, with the search for lower states, in our DFT code, 5 runs (106 atoms): 159 to 218 s each on 8 vCPUs (AMD EPYC 9755).", "single points in HSE06, then DD-PBE0, with the search for lower states, in our DFT code, 5 runs (106 atoms): 27 to 37 s each on one H100."]}